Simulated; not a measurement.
{"formula": "CaInF3", "space_group": "R3m", "property": "effective masses", "method": {"name": "r²SCAN without spin–orbit coupling or phonons, as the bare bands' conductivity masses, averaged over each edge's carriers at 300 K", "program": "The DFT code and BoltzTraP2 26.3.1", "known_error": "In our tests against HSE06 with spin–orbit coupling, r²SCAN's mean masses were 8% off for the electrons of 12 semiconductors and 13% off for the holes of nine, which were mostly too light."}, "notes": ["A carrier's mass is the harmonic mean over directions.", "The distance to the next band is the least at one k-point, among the states within 0.1 eV of the edge.", "Spin–orbit coupling on its heavy atoms can change the masses markedly.", "Coordinates of k are in the reciprocal axes of the conventional cell.", "The remaining notes are on the crystal's structure and ground state.", "The gap of a halide in r²SCAN is typically 25 to 35% too narrow, by our tests."], "values": {"electron_mass_mₑ": 0.51, "electron_masses_by_direction_mₑ": {"in the ab plane": 0.52, "along c": 0.48}, "electron_density_of_states_mass_mₑ": 1.2, "effective_density_of_conduction_states_at_300_K_per_cm3": 3.2e+19, "conduction_bottom_at": "zone-boundary point k = (0.5, 0, 0.5)", "distance_to_the_next_conduction_band_eV": 2.33, "hole_mass_mₑ": 2.0, "hole_masses_by_direction_mₑ": {"in the ab plane": 2.3, "along c": 1.6}, "hole_density_of_states_mass_mₑ": 4.5, "effective_density_of_valence_states_at_300_K_per_cm3": 2.4e+20, "valence_top_at": "zone-boundary point k = (0.5, 0.5, 0)", "distance_to_the_next_valence_band_eV": "over 3"}, "structure": {"cell": {"a": 6.429, "c": 7.362}, "sites": [["Ca", "3a", 0, 0, 0], ["In", "3a", 0, 0, 0.4591], ["F", "9b", 0.188, 0.812, 0.8898]], "relaxed_in": "r²SCAN", "starting_structure": "a calculated one from the Alexandria database"}, "ground_state": {"method": "r²SCAN", "program": "dft", "energy_above_hull_meV_per_atom": 104, "magnetic_order": "none"}, "notes_on_the_results": {"notes": ["Holes, whose edge lies at the zone-boundary point k = (0.5, 0.5, 0): 2.29 mₑ in the ab plane and 1.65 along c, with a harmonic mean of 2.03. Their density-of-states mass, with all bands and valleys, is 4.55 mₑ. At the edge's own wavevector, the next band lies 3.25 eV lower. Among the states within 0.1 eV of the edge, that vertical distance falls to about 3.12 eV."]}, "run_times": {"this_property": ["r²SCAN single point with band energies, 5 runs (5 atoms, 108 k-points): from 8 s (bands at 85 k-points) to 15 s (bands at 320 k-points) on 4 vCPUs (AMD EPYC), summing to 58 s.", "BoltzTraP2, band interpolation and Boltzmann transport (5 atoms, 2 bands, 584 irreducible k-points): 8 s on 4 vCPUs (AMD EPYC).", "Together these used 4.4 vCPU-minutes."]}}